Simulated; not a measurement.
{"formula": "HfZrO4", "space_group": "P2_1", "property": "a dopant's or impurity's charge states, levels and formation energy", "of": {"defect": "Mg on Hf's site"}, "series": ["Guests on Hf's site in HfZrO4 (P2_1)", "Mg on Hf's site in different crystals"], "results": {"r²SCAN": {"method": {"name": "r²SCAN supercell at one k-point, searched from several starting structures in PBEsol, with more supplied afterwards, corrected for its size, and set against HSE06's band edges, with the energies of the states that are stable or nearly so from a larger supercell of 192 atoms", "program": "VASP 6.6.1 for the supercells and the alignment of the band edges, and our DFT code for the host's permittivities, gap in HSE06 and competing phases, with our own scripts for the search, the relaxations and the size correction", "known_error": "As it's run here, against 16 measured levels of s and p elements on a site (12 in Si or Ge), this method was 0.09 eV off on average, or 7% of the gap (34% at worst), where guessing mid-gap is 31% off. That passed our mark. It gave no value for 2 more. The tests of the method as it's run here weren't blind: the calculation, and our rules for which values count, were refined after results on those cases had been seen, though nothing was fitted to them. Formation energies were checked only for 8 interstitial 3d metals in Si, and were 0.43 eV (16%) from measured ones on average, and mostly too low.", "formation_energies": "They are VASP's, all lowered by 0.13 eV, which is our DFT code's difference from it on single points at a charge of −2, each with its own elements. That is because VASP's PAW files here are lighter. At a charge of +2 the shifted energy still lies about 0.11 eV above our DFT code's."}, "values": {"host_band_gap_in_HSE06_eV": 5.71, "stable_charges": [2, 0, -2], "transition_levels": [{"charges": "+2/0", "above_valence_band_eV": 0.63, "below_conduction_band_eV": 5.08}, {"charges": "0/-2", "above_valence_band_eV": 1.27, "below_conduction_band_eV": 4.44}], "formation_energy_with_fermi_level_at_valence_band_top_eV": {"+2": 1.76, "0": 3.02, "-1": 4.41, "-2": 5.55}, "formation_energy_with_fermi_level_in_mid_gap_eV": -0.15, "growth_for_these_energies": {"favours_the_defect": "most", "chemical_potentials_from_elements_at_0_K_eV": {"Mg": -4.85, "Hf": -9.21}, "in_equilibrium_with": ["the phases into which the crystal would decompose, in its place", "O₂ gas at 1000 K and 1 bar", "solid MgO from the Materials Project", "solid HfO₂ from the Materials Project"]}, "capture_of_a_carrier": {"charge_before": 0, "captures": "electron", "zero_phonon_line_eV": 4.31, "relaxation_energy_eV": 3.6, "classical_barrier_to_nonradiative_capture_eV": 0.04, "emission_peak_if_radiative_eV": null, "emission_width_at_300_K_eV": null}, "further_charges_may_be_stable": true}, "bader_charges": {"method": "Bader's partition of r²SCAN's density in our DFT code, on VASP's structures and spins, in units of e. They are usually much smaller than formal charges.", "by_the_cell's_charge": {"+2": {"guest": 1.77, "atom_that_it_replaces": 2.74, "nearest_neighbours": [{"element": "O", "count": 6, "mean_charge": -1.1, "in_the_perfect_crystal": -1.36}]}, "0": {"guest": 1.77, "atom_that_it_replaces": 2.74, "nearest_neighbours": [{"element": "O", "count": 7, "mean_charge": -1.21, "in_the_perfect_crystal": -1.36}]}, "−2": {"guest": 1.78, "atom_that_it_replaces": 2.74, "nearest_neighbours": [{"element": "O", "count": 7, "mean_charge": -1.38, "in_the_perfect_crystal": -1.36}]}}}, "second_code": {"method": "Our DFT code repeated the stable states in r²SCAN as single points on VASP's structures and spins, with its own PAW files and its own energies of the elements. It then searched each for a lower electronic state, with the spin free and the atoms held. The structures, the band edges, any change in a larger supercell and any hydrogen-like estimate are taken from the first calculation, so those aren't checked.", "levels_above_valence_band": {"(+2/0)": {"VASP_eV": 0.63, "dft_eV": 0.67, "difference_as_percent_of_the_gap": 0.7}, "(0/−2)": {"VASP_eV": 1.27, "dft_eV": 1.28, "difference_as_percent_of_the_gap": 0.3}}, "formation_energy_from_the_elements_in_mid_gap": {"VASP_eV": 4.34, "dft_eV": 4.21, "difference_as_percent": -3.0}, "search_by_charge": {"+2": "It found no state more than 0.05 eV lower.", "0": "It found no state more than 0.05 eV lower.", "−2": "It found no state more than 0.05 eV lower."}}, "g0w0": {"method": "Our DFT code ran G₀W₀ from r²SCAN, without spin–orbit coupling, on the host's own cell, with a k-mesh of 3×3×3, and on the defect's closed shells, with the supercell's 96 sites and one k-point. A closed shell's quasiparticle gives the level with the atoms held, and our own code corrects that for the cell's size, taking its charge as a point. VASP's energy of the relaxation that follows is added where an electron leaves, and subtracted where one arrives. A level that takes several electrons at once is the mean of its steps. These levels weren't converged in the cell's size or checked against measurements, and a d or f level can depend strongly on the functional from which G₀W₀ starts.", "host's_gap_eV": 6.01, "levels": {"(+2/0)": {"r²SCAN's_level_as_percent_of_HSE06's_gap": 11, "no_value_in_G₀W₀": "Some of the charge went to a band."}, "(0/−2)": {"r²SCAN's_level_as_percent_of_HSE06's_gap": 22, "no_value_in_G₀W₀": "Some of the charge went to a band."}}}}, "HSE06": {"method": {"name": "HSE06 supercell at one k-point, with the atoms relaxed from where r²SCAN left them after a search in PBEsol, and from the structures that were supplied afterwards, and corrected for its size, with r²SCAN's changes of energy in a larger supercell of 192 atoms", "program": "Our DFT code, after the semilocal runs in VASP 6.6.1, with our own scripts for the search, the relaxations and the size correction", "known_error": "As it's run here, against 18 measured levels of s and p elements on a site (13 in Si or Ge), this method was 0.08 eV off on average, or 9% of the gap (36% at worst), and mostly too high, where guessing mid-gap is 32% off. That passed our mark. The tests of the method as it's run here weren't blind: the calculation, and our rules for which values count, were refined after results on those cases had been seen, though nothing was fitted to them."}, "values": {"host_band_gap_eV": 5.74, "stable_charges": [2, 0, -2], "transition_levels": [{"charges": "+2/0", "above_valence_band_eV": 0.77, "below_conduction_band_eV": 4.96}, {"charges": "0/-2", "above_valence_band_eV": 1.41, "below_conduction_band_eV": 4.32}], "further_charges_may_be_stable": true}}, "DD-RSH-CAM": {"method": {"name": "DD-RSH-CAM supercell at one k-point, with the atoms relaxed from where r²SCAN left them after a search in PBEsol, and from the structures that were supplied afterwards, and corrected for its size, with r²SCAN's changes of energy in a larger supercell of 192 atoms", "program": "Our DFT code, after the semilocal runs in VASP 6.6.1, with our own scripts for the search, the relaxations and the size correction", "known_error": "As it's run here, against 16 measured levels of s and p elements on a site (13 in Si or Ge), this method was 0.10 eV off on average, or 10% of the gap (42% at worst), and mostly too high, where guessing mid-gap is 31% off. That passed our mark. It gave no value for 2 more. The tests of the method as it's run here weren't blind: the calculation, and our rules for which values count, were refined after results on those cases had been seen, though nothing was fitted to them."}, "values": {"host_band_gap_eV": 6.72, "stable_charges": [2, 0, -2], "transition_levels": [{"charges": "+2/0", "above_valence_band_eV": 1.43, "below_conduction_band_eV": 5.29}, {"charges": "0/-2", "above_valence_band_eV": 2.13, "below_conduction_band_eV": 4.6}], "further_charges_may_be_stable": true}}}, "formation_energy_from_the_elements_in_mid_gap": {"about": "The guest comes from its element at 0 K, and any atom that it replaces returns to its own, so no compound limits their chemical potentials. The Fermi level is in the middle of HSE06's gap, and each method has its own lowest charge there. The elements have r²SCAN's structures and magnetic orders in each method, but for weak moments and moves worth under 0.05 eV, and any change that r²SCAN found in a larger supercell is added in each. Unless it's noted otherwise, the r²SCAN and rev-vdW-DF2 values are VASP's, shifted by our DFT code's difference from it on single points in r²SCAN. The HSE06 value comes from the same code and supercells as its levels, with no dispersion forces. The rev-vdW-DF2 value comes from single points in VASP on r²SCAN's structures and spins, at each charge within 0.5 eV of the lowest in r²SCAN. HSE06's and rev-vdW-DF2's formation energies haven't been checked against measurements. HSE06's value rests on elemental Hf, and a hybrid is poorly suited to a metal with partly filled d bands.", "r²SCAN": {"program": "VASP, shifted towards our DFT code", "charge": -2, "energy_eV": 4.21}, "HSE06": {"program": "our DFT code", "charge": -2, "energy_eV": 4.32, "by_charge_with_fermi_level_at_valence_band_top_eV": {"+2": 5.68, "0": 7.23, "−2": 10.06}}, "rev-vdW-DF2": {"program": "VASP, shifted towards our DFT code", "charge": -2, "energy_eV": 3.75}, "agreement": {"on_the_sign": "they agree", "spread_eV": 0.57, "spread_as_percent_of_the_mean_size": 14}}, "explaining_quantities": {"about": "These are for the first supercell, and the charges that came out stable, except those whose energy is only an estimate. Each functional relaxes from the last one's structure, and stops once it's predicted to gain under 8 meV more (16 in r²SCAN, after its first step), so distances may be a few hundredths of an Å off its own minimum, or still the last one's. One k-point can split bonds that should be equal, by as much as 6% for a soft centre in a narrow gap, and so a splitting of that size doesn't show a real distortion. A guest's move off its site may be false too. Orbitals are Kohn–Sham ones at the supercell's one k-point, which misses the band edges, and count from that functional's own valence-band top with no correction for the cell's charge, so they aren't transition levels. The nearest atoms needn't all be bonded.", "host_band_edges_on_r²SCAN's_structure_with_the_mean_potentials_aligned": {"r²SCAN": {"valence_band_top_eV": 0.0, "conduction_band_bottom_eV": 4.57}, "HSE06": {"valence_band_top_eV": -0.73, "conduction_band_bottom_eV": 4.98}}, "host_static_permittivity_in_r²SCAN_principal_values": [20.5, 24.6, 25.8], "r²SCAN": {"moments_and_shares": "within VASP's atomic spheres", "nearest_atoms_of_the_replaced_atom_Å": {"O": [2.03, 2.11, 2.13, 2.13, 2.14, 2.23, 2.25]}, "by_charge": {"+2": {"nearest_atoms_Å": {"O": [2.0, 2.05, 2.07, 2.1, 2.12, 2.44]}, "guest_off_its_site_Å": 0.51, "largest_move_of_a_host_atom_Å": 1.38, "the_cell's_moment_μB": 0, "highest_filled_orbital": {"eV": -0.07, "percent_on_the_guest": 0}, "lowest_empty_orbital": {"eV": 2.85, "percent_on_the_guest": 0}}, "0": {"no_atom_moved_in_this_functional": true, "nearest_atoms_Å": {"O": [1.98, 1.98, 2.05, 2.17, 2.26, 2.27, 2.39]}, "guest_off_its_site_Å": 0.28, "largest_move_of_a_host_atom_Å": 0.88, "the_cell's_moment_μB": 0, "highest_filled_orbital": {"eV": -0.03, "percent_on_the_guest": 0}, "lowest_empty_orbital": {"eV": 3.57, "percent_on_the_guest": 0}}, "-2": {"no_atom_moved_in_this_functional": true, "nearest_atoms_Å": {"O": [2.06, 2.11, 2.17, 2.18, 2.26, 2.3, 2.47]}, "guest_off_its_site_Å": 0.1, "largest_move_of_a_host_atom_Å": 0.15, "the_cell's_moment_μB": 0, "highest_filled_orbital": {"eV": 0.01, "percent_on_the_guest": 0}, "lowest_empty_orbital": {"eV": 4.62, "percent_on_the_guest": 0}}}}, "HSE06": {"moments_and_shares": "Hirshfeld's and Voronoi's, in our DFT code", "nearest_atoms_of_the_replaced_atom_Å": {"O": [2.04, 2.12, 2.14, 2.14, 2.14, 2.23, 2.26]}, "by_charge": {"+2": {"nearest_atoms_Å": {"O": [2.0, 2.05, 2.05, 2.1, 2.15, 2.43]}, "guest_off_its_site_Å": 0.53, "largest_move_of_a_host_atom_Å": 1.36, "the_cell's_moment_μB": 0, "highest_filled_orbital": {"eV": -0.07, "percent_on_the_guest": 0}, "lowest_empty_orbital": {"eV": 4.92, "percent_on_the_guest": 0}}, "0": {"nearest_atoms_Å": {"O": [2.04, 2.16, 2.24, 2.29, 2.4]}, "guest_off_its_site_Å": 0.3, "largest_move_of_a_host_atom_Å": 0.95, "the_cell's_moment_μB": 0, "highest_filled_orbital": {"eV": -0.04, "percent_on_the_guest": 0}, "lowest_empty_orbital": {"eV": 5.41, "percent_on_the_guest": 0}}, "-2": {"nearest_atoms_Å": {"O": [2.06, 2.12, 2.16, 2.17, 2.26, 2.3, 2.49]}, "guest_off_its_site_Å": 0.11, "largest_move_of_a_host_atom_Å": 0.15, "the_cell's_moment_μB": 0, "highest_filled_orbital": {"eV": -0.04, "percent_on_the_guest": 0}, "lowest_empty_orbital": {"eV": 5.8, "percent_on_the_guest": 0}}}}, "DD-RSH-CAM": {"moments_and_shares": "Hirshfeld's and Voronoi's, in our DFT code", "nearest_atoms_of_the_replaced_atom_Å": {"O": [2.04, 2.11, 2.12, 2.12, 2.15, 2.24, 2.3]}, "by_charge": {"+2": {"nearest_atoms_Å": {"O": [2.0, 2.04, 2.06, 2.1, 2.16, 2.42]}, "guest_off_its_site_Å": 0.52, "largest_move_of_a_host_atom_Å": 1.36, "the_cell's_moment_μB": 0, "highest_filled_orbital": {"eV": -0.07, "percent_on_the_guest": 0}, "lowest_empty_orbital": {"eV": 6.06, "percent_on_the_guest": 0}}, "0": {"nearest_atoms_Å": {"O": [2.03, 2.16, 2.21, 2.31, 2.46]}, "guest_off_its_site_Å": 0.31, "largest_move_of_a_host_atom_Å": 1.01, "the_cell's_moment_μB": 0, "highest_filled_orbital": {"eV": -0.04, "percent_on_the_guest": 0}, "lowest_empty_orbital": {"eV": 6.49, "percent_on_the_guest": 0}}, "-2": {"nearest_atoms_Å": {"O": [2.06, 2.12, 2.12, 2.18, 2.26, 2.28, 2.55]}, "guest_off_its_site_Å": 0.12, "largest_move_of_a_host_atom_Å": 0.17, "the_cell's_moment_μB": 0, "highest_filled_orbital": {"eV": -0.01, "percent_on_the_guest": 0}, "lowest_empty_orbital": {"eV": 6.8, "percent_on_the_guest": 0}}}}}, "structure": {"host": {"relaxed_in": "r²SCAN", "relaxed_by": "our DFT code", "cell": {"a": 5.051, "b": 5.078, "c": 5.266, "beta": 90.03}, "sites": [["Hf", "2a", 0.2324, 0, 0.032], ["Zr", "2a", 0.234, 0.501, 0.4687], ["O", "2a", 0.0368, 0.2497, 0.7328], ["O", "2a", 0.0386, 0.7501, 0.7708], ["O", "2a", 0.428, 0.1385, 0.3663], ["O", "2a", 0.4337, 0.6431, 0.1328]], "starting_structure": "an ordered model of a disordered alloy, made by putting other elements into a structure from the Materials Project or the Crystallography Open Database and relaxing it with the learned potential PET-OMat"}, "defect_in_r²SCAN": {"supercell_vectors_Å": [[-0.005, 0.0, 10.532], [10.099, 0.0, 5.265], [-0.002, 10.155, 5.266]], "the_16_nearest_atoms_from_the_guest_by_charge_Å": {"+2": [["O", -0.54, -1.34, -1.29], ["O", -0.81, 1.29, 1.29], ["O", -0.61, 1.27, -1.49], ["O", 1.99, 0.49, -0.3], ["O", -0.86, -1.32, 1.39], ["O", 1.86, -0.27, 0.98], ["O", 1.64, -1.67, 0.69], ["O", -2.83, 0.64, -0.65], ["Hf", -1.85, 2.48, -0.16], ["Zr", -1.89, -0.06, -2.51], ["Hf", -1.84, -2.57, -0.19], ["Zr", -1.85, -0.04, 2.77], ["O", 2.24, -1.92, -1.92], ["O", 1.48, 3.19, 0.76], ["Zr", 0.42, -2.58, 2.52], ["Zr", 0.35, 2.65, 2.52]], "0": [["O", 1.69, 1.03, -0.04], ["O", -0.79, -1.11, -1.44], ["O", -1.17, -1.14, 1.24], ["O", -1.17, 1.48, 1.08], ["O", 1.41, 0.99, 1.46], ["O", 1.25, -1.82, 0.54], ["O", -0.83, 1.5, -1.67], ["Hf", -2.09, -2.36, -0.36], ["O", 1.94, -1.6, -2.07], ["Zr", 0.25, -2.37, 2.25], ["Zr", -2.1, 0.18, 2.59], ["O", -3.12, 0.89, -0.87], ["Zr", -2.1, 0.17, -2.66], ["Hf", -2.08, 2.69, -0.35], ["Zr", 0.18, 2.77, 2.25], ["Zr", 0.22, -2.32, -2.95]], "-2": [["O", 1.64, 0.84, -0.91], ["O", -1.04, -1.17, -1.41], ["O", 0.96, 0.83, 1.75], ["O", 1.0, -1.86, 0.56], ["O", -1.45, -1.23, 1.23], ["O", -1.49, 1.38, 1.07], ["O", -1.14, 1.43, -1.66], ["O", 1.68, -1.78, -2.1], ["Zr", -0.05, -2.44, 2.25], ["Hf", -2.36, -2.42, -0.34], ["Zr", -0.05, 2.59, 2.24], ["Zr", -2.38, 0.1, 2.57], ["Hf", -2.37, 2.59, -0.34], ["Zr", -2.39, 0.09, -2.63], ["O", 0.98, 3.41, 0.52], ["Hf", 2.65, -2.47, -0.35]]}}}, "notes": {"on all the methods": ["Charges from +2 to −2 were calculated, in a supercell of 96 atoms whose images lie 10.5 Å apart. There, at one mean-value k-point, away from Γ, VASP relaxed 103 defect structures with PBEsol, and then, with r²SCAN, the best at each charge that the defect held. A relaxation stops, often at its first step in the second functional, once it is predicted to gain under 4 meV more in the first or 8 meV in the second (16 after its first step), and that gain is counted. One that runs out of steps may have up to 50 meV left. The size correction (after Kumagai and Oba) uses a static permittivity of 20 to 26 by axis. Of the structures in PBEsol, 52 began from random distortions, at charges of +2, +1, 0, −1 and −2, and 32 of these came to no usable end. Where PBEsol left other forms near the best there, the lowest few were relaxed in r²SCAN too. That stage found no clearly lower state that is counted. After all that, one more structure was supplied, since other runs of ours suggested a lower state or a further stable charge. At +2 there was one that we had relaxed from one of this search's own, whose holes were spread in PBEsol. That one was relaxed in r²SCAN in the first supercell and, if it was sound there, in the larger one, which decides. That lowered r²SCAN's own state by 0.56 eV at +2. No such find was supplied at other charges, whose changes in the larger supercell stay as they were.", "The search didn't go past a charge of +2, at which two O are bonded to each other. Such a state can often take a further hole, so a higher charge may be stable.", "This Mg has no valence electron left to give once the defect's charge is −2, so at 0 and +2 the further holes are on the host's atoms.", "Only the nearest neighbours are listed, so longer bonds may be left out.", "Every value leaves out spin–orbit coupling, which in r²SCAN narrows the host's gap by 0.03 eV (1%).", "The host was relaxed with its symmetry kept. On a coarser k-mesh that both codes took, VASP's gap with the supercell's PAW files differs from our DFT code's in HSE06 by −0.027 eV (−0.5%), and in DD-RSH-CAM by −0.045 eV (−0.7%). The conduction-band bottom is set by our DFT code's gap, so depths below it from VASP's cells would change by as much against VASP's own.", "DD-RSH-CAM's share of exact exchange comes from the electronic permittivity in r²SCAN, and wasn't made self-consistent. Fitted to the screening in the random-phase approximation on r²SCAN's bands, its inverse range is 1.51 Å⁻¹.", "The search can still miss a lower structure. In 91 settled defects of a random sample, twelve further random starting structures at each charge that they held lowered the least energy at some Fermi level by over 0.1 eV in 11, in r²SCAN's first supercell. The median of those falls was 0.4 eV (17% of the gap), and the largest 1.9 eV. Counting unstable charges too, 27 of 424 states fell by over 0.1 eV. This record's values include no such further random structures.", "To scale any error here, 0.1 eV is 1.8% of this crystal's gap in HSE06. The tests and other runs of ours that the methods' notes cite mostly used earlier builds of the programs."], "on r²SCAN": ["Aligned by the mean electrostatic potential, HSE06's valence-band top lies 0.73 eV below r²SCAN's, and its conduction-band bottom 0.41 eV above r²SCAN's, whose gap is 4.57 eV with the supercell's settings. Unless it is said below, a deep level stays put while those edges move, so its depth changes by that edge's shift.", "With r²SCAN, VASP also relaxed the states that are stable or nearly so in a larger supercell, of 192 atoms whose images lie 14.3 Å apart, and corrected them likewise. That changed their energies by +0.01 eV at +2, +0.04 eV at +1, −0.02 eV at 0, +0.04 eV at −1 and +0.03 eV at −2. The results include those changes, while the structures and the relaxation that follows a capture are the first cell's. Any other charge takes the change of the nearest one that was repeated. Counting from the valence-band top, the first cell alone gave (+2/0) at 0.64 eV; (0/−2) at 1.24 eV.", "The level (+2/0) takes more than one electron at once (negative U), and there the charge +1 lies 0.48 eV higher. The level (0/−2) takes more than one electron at once (negative U), and there the charge −1 lies 0.13 eV higher.", "At a charge of −2, it has 7 O at 2.06 to 2.47 Å, where Hf had 7 O at 2.03 to 2.25 Å. At a charge of 0, it has 7 O at 1.98 to 2.39 Å, where Hf had 7 O at 2.03 to 2.25 Å, and lies 0.3 Å off the site, and one O atom has moved 0.9 Å off its site, and two O have formed a bond of 1.52 Å.", "These energies put the crystal 19 meV per atom above its competing phases of other formulas, which is within the functional's error, so it is taken as level with them, which narrows the chemical potentials' range or fixes them.", "At a charge of 0 the defect can capture an electron from the conduction-band bottom, which frees 4.31 eV. The atoms then move, by 4.9 amu^½ Å in mass-weighted distance, and give 3.60 eV to phonons, so the emission peaks at 0.71 eV. Of that relaxation, 0.29 eV is the correction for the cell's size, mostly for the ions' polarisation beyond it. The motion and its forces are only those within the cell. By the forces that set off that motion, the phonons' mean energy is 58 meV, and so the Huang–Rhys factor is 62. That makes the band 1.08 eV wide at half its height in the cold, and 1.20 eV at 300 K. The two states' parabolas cross 0.04 eV up, which is the classical barrier to capture without light. Any error in HSE06's gap passes into these energies. This capture is at the level (0/−1), 1.39 eV above the valence-band top and 4.31 eV below the conduction-band bottom. That isn't among the levels above, since the state at a charge of −1 misses being stable by 0.13 eV where it comes nearest. In that state, with one unpaired electron and 65% of the atoms' spin on one O, it has 7 O at 2.07 to 2.51 Å, where Hf had 7 O at 2.03 to 2.25 Å. Stiff modes rule the phonons' mean energy, so the Huang–Rhys factor is a lower bound. By these energies so much of what the capture frees goes to phonons that it would hardly give light, so its peak and width are only for information. The electron is taken from its band's edge, though by this method it first traps itself in this crystal, by 0.38 eV, which would lower the zero-phonon line by as much. In our tests of an earlier version of this method in GaN, emission peaks were 0.15 to 0.9 eV too low, or 4 to 26% of its gap.", "O₂ is taken as no richer than at 1000 K and 1 bar, and all else is at 0 K. With the Fermi level less than 2.93 eV below the conduction-band bottom its energy is below zero, so it would form until it had pushed the Fermi level back.", "The level (+2/0) lies inside r²SCAN's own valence band, and would leave the gap if it moved with that edge to HSE06's. By this method, the last hole at a charge of +2 is bound hardly more deeply, if at all, than one that traps itself in the perfect crystal, which gains 0.58 eV with its self-interaction avoided. So it may belong or pass to the host, and that charge may not be stable. HSE06 often makes so wide a gap too narrow, by a few tenths of an eV or, in the widest, by over 2 eV, so levels may lie further from one edge or both than is given, and one just inside the true gap may be missed. The edges' error also passes into the formation energies of charged states, and of those with a shallow or localised carrier.", "At a charge of +2, some of the holes are in a bond between the host's own O atoms. In r²SCAN the lowest such bond that we found in the perfect crystal, calculated likewise, has its own level (+2/0) 0.51 eV above the valence-band top. To move two of the defect's holes into one far away would cost 0.23 eV at +2. The perfect crystal wasn't tried with several such bonds, which may attract each other, so a level at which a second one forms may still be the host's.", "The chemical potentials rest on energies at 0 K in r²SCAN, by our DFT code, of the elements, the host and any competing phases, each relaxed within its symmetry and searched for lower magnetic states in small cells. Those phases were picked from lists of known and predicted crystals by earlier calculations and learned potentials' estimates, so one may have been missed. Unmeasured cells that seem to be only the host with a little of the guest weren't counted.", "Between the charges +2 and 0 this Mg's Bader charge changes by only 0.01 e, so the carriers that make that difference probably lie mostly on the host's atoms.", "Between the charges 0 and −2 this Mg's Bader charge changes by only 0.01 e, so the carriers that make that difference probably lie mostly on the host's atoms."], "on HSE06": ["Our DFT code then relaxed the perfect cell and six of the defect's structures in HSE06, on the same lattice. The perfect cell's atoms moved by up to 0.02 Å, which gained 0.13 eV, and the defect's structures were given the same moves beforehand. The valence-band top and the gap of 5.74 eV are HSE06's by our DFT code for the crystal's own cell, whose atoms were relaxed likewise, but on a k-mesh and with its symmetry kept. That widened the gap by 0.03 eV.", "At each structure's end our DFT code searched for a lower electronic state, with the net spin free. The atoms were held in that search, so it can miss a state that is lower only once they have moved. For the states that count it found none more than 0.03 eV lower.", "Last, this hybrid relaxed the defect straight from each supplied structure. At +2 that gave the state that counts, whose gain on relaxing is from there.", "With r²SCAN, VASP also relaxed the states that are stable or nearly so in a larger supercell, of 192 atoms whose images lie 14.3 Å apart, and corrected them likewise. That changed their energies by +0.01 eV at +2, +0.04 eV at +1, −0.02 eV at 0, +0.04 eV at −1 and +0.03 eV at −2. HSE06 wasn't run in that cell, and its energies at those charges are given the same changes. Any other charge takes the change of the nearest one that was repeated.", "As the Fermi level rises through the gap, the defect's charge goes from +2 to 0, then −2. (+2/0) lies 0.77 eV above the valence-band top and 4.96 eV below the conduction-band bottom. It takes more than one electron at once (negative U), and there the charge +1 lies 0.57 eV higher. (0/−2) lies 1.41 eV above the valence-band top and 4.32 eV below the conduction-band bottom. It takes more than one electron at once (negative U), and there the charge −1 lies 0.34 eV higher.", "Counting from the valence-band top, the study from r²SCAN's energies, in HSE06's gap of 5.71 eV on r²SCAN's structure, has (+2/0) at 0.63 eV; (0/−2) at 1.27 eV.", "At a charge of −2, it has 7 O at 2.06 to 2.49 Å, where Hf had 7 O at 2.04 to 2.26 Å.", "The defect's own relaxation in HSE06 gained 0.11 eV at +2, 0.15 eV at +1, 0.08 eV at 0, 0.03 eV at −1 and 0.01 eV at −2.", "The following capture's numbers are only for information, and aren't settled, since one of its two states isn't counted as stable. At a charge of 0 the defect can capture an electron from the conduction-band bottom, which frees 3.99 eV. The atoms then move, by 5.1 amu^½ Å in mass-weighted distance, and give 3.94 eV to phonons, so the emission peaks at 0.05 eV. Of that relaxation, 0.27 eV is the correction for the cell's size, mostly for the ions' polarisation beyond it. The motion and its forces are only those within the cell. By the forces that set off that motion, the phonons' mean energy is 42 meV, and so the Huang–Rhys factor is 95. That makes the band 0.95 eV wide at half its height in the cold, and 1.17 eV at 300 K. The two states' parabolas cross 0.00 eV up, which is the classical barrier to capture without light. Any error in HSE06's gap passes into these energies. This capture is at the level (0/−1), 1.75 eV above the valence-band top and 3.99 eV below the conduction-band bottom. That isn't among the levels above, since the state at a charge of −1 misses being stable by 0.34 eV where it comes nearest. In that state, with one unpaired electron and 80% of the atoms' spin on one O, it has 7 O at 2.09 to 2.53 Å, where Hf had 7 O at 2.04 to 2.26 Å.", "In the study in r²SCAN, the last hole at a charge of +2 is bound hardly more deeply, if at all, than one that traps itself in the perfect crystal, which gains 0.58 eV with its self-interaction avoided. So it may belong or pass to the host, and that charge may not be stable. HSE06 often makes so wide a gap too narrow, by a few tenths of an eV or, in the widest, by over 2 eV, so levels may lie further from one edge or both than is given, and one just inside the true gap may be missed.", "At a charge of +2, some of the holes are in a bond between the host's own O atoms. In HSE06 the lowest such bond that we found in the perfect crystal, calculated likewise, has its own level (+2/0) 0.65 eV above the valence-band top. To move two of the defect's holes into one far away would cost 0.25 eV at +2. The perfect crystal wasn't tried with several such bonds, which may attract each other, so a level at which a second one forms may still be the host's."], "on DD-RSH-CAM": ["Our DFT code then relaxed the perfect cell and six of the defect's structures in DD-RSH-CAM, on the same lattice. The perfect cell's atoms moved by up to 0.06 Å, which gained 0.25 eV, and the defect's structures were given the same moves beforehand. The valence-band top and the gap of 6.72 eV are DD-RSH-CAM's by our DFT code for the crystal's own cell, whose atoms were relaxed likewise, but on a k-mesh and with its symmetry kept. That widened the gap by 0.06 eV. DD-RSH-CAM's share of exact exchange falls from 100% at short range to 20% at long range, which is the inverse of the crystal's electronic permittivity, and is half way between at 0.3 Å. Where a band edge is made of d levels whose shell isn't full, DD-RSH-CAM's gap can be far too wide: by 1 to 3 eV in the monoxides from MnO to NiO (Liu et al., 2020, J. Phys.: Condens. Matter 32, 015502). In our tests it is 0.7 eV too wide in TiO₂, whose shell is empty, and in LiCoO₂, whose cobalt has no moment, it is 6.5 eV where HSE06 gives 4.2.", "At each structure's end our DFT code searched for a lower electronic state, with the net spin free. The atoms were held in that search, so it can miss a state that is lower only once they have moved. For the states that count it found none more than 0.03 eV lower.", "Last, this hybrid relaxed the defect straight from each supplied structure. At +2 that gave the state that counts, whose gain on relaxing is from there.", "With r²SCAN, VASP also relaxed the states that are stable or nearly so in a larger supercell, of 192 atoms whose images lie 14.3 Å apart, and corrected them likewise. That changed their energies by +0.01 eV at +2, +0.04 eV at +1, −0.02 eV at 0, +0.04 eV at −1 and +0.03 eV at −2. DD-RSH-CAM wasn't run in that cell, and its energies at those charges are given the same changes. Any other charge takes the change of the nearest one that was repeated.", "As the Fermi level rises through the gap, the defect's charge goes from +2 to 0, then −2. (+2/0) lies 1.43 eV above the valence-band top and 5.29 eV below the conduction-band bottom. It takes more than one electron at once (negative U), and there the charge +1 lies 0.58 eV higher. (0/−2) lies 2.13 eV above the valence-band top and 4.60 eV below the conduction-band bottom. It takes more than one electron at once (negative U), and there the charge −1 lies 0.17 eV higher.", "Counting from the valence-band top, the study from r²SCAN's energies, in HSE06's gap of 5.7 eV, has (+2/0) at 0.63 eV; (0/−2) at 1.27 eV. That puts (+2/0) 5.08 eV and (0/−2) 4.44 eV below HSE06's conduction-band bottom.", "At a charge of −2, it has 6 O at 2.06 to 2.28 Å, where Hf had 7 O at 2.04 to 2.30 Å (of which 1 O is now 2.55 Å away).", "The defect's own relaxation in DD-RSH-CAM gained 0.20 eV at +2, 0.22 eV at +1, 0.11 eV at 0, 0.07 eV at −1 and 0.02 eV at −2.", "The following capture's numbers are only for information, and aren't settled, since one of its two states isn't counted as stable. At a charge of 0 the defect can capture an electron from the conduction-band bottom, which frees 4.42 eV. The atoms then move, by 5.2 amu^½ Å in mass-weighted distance, and give 4.18 eV to phonons, so the emission peaks at 0.24 eV. Of that relaxation, 0.27 eV is the correction for the cell's size, mostly for the ions' polarisation beyond it. The motion and its forces are only those within the cell. By the forces that set off that motion, the phonons' mean energy is 34 meV, and so the Huang–Rhys factor is 124. That makes the band 0.89 eV wide at half its height in the cold, and 1.17 eV at 300 K. The two states' parabolas cross 0.00 eV up, which is the classical barrier to capture without light. Any error in DD-RSH-CAM's gap passes into these energies. This capture is at the level (0/−1), 2.30 eV above the valence-band top and 4.42 eV below the conduction-band bottom. That isn't among the levels above, since the state at a charge of −1 misses being stable by 0.17 eV where it comes nearest. In that state, with one unpaired electron and 85% of the atoms' spin on one O, it has 6 O at 2.08 to 2.21 Å, where Hf had 7 O at 2.04 to 2.30 Å (of which 1 O is now 2.59 Å away).", "In the study in r²SCAN, the last hole at a charge of +2 is bound hardly more deeply, if at all, than one that traps itself in the perfect crystal, which gains 0.58 eV with its self-interaction avoided. So it may belong or pass to the host, and that charge may not be stable.", "At a charge of +2, some of the holes are in a bond between the host's own O atoms. In DD-RSH-CAM the lowest such bond that we found in the perfect crystal, calculated likewise, has its own level (+2/0) 1.34 eV above the valence-band top. To move two of the defect's holes into one far away would cost 0.18 eV at +2. The perfect crystal wasn't tried with several such bonds, which may attract each other, so a level at which a second one forms may still be the host's."]}, "run_times": ["HSE06 single point, with a search for lower states, in our DFT code (96 atoms): 25 s on one H100.", "HSE06 relaxation, with a search for lower states, in our DFT code (96 atoms): 19 s on one H200.", "HSE06 band edges of the host in our DFT code (12 atoms): 17 s on 16 vCPUs (AMD EPYC).", "HSE06 relaxation of the host's own cell in our DFT code (12 atoms): 60 s on 8 vCPUs (Intel Xeon).", "HSE06 band edges of the host in our DFT code (12 atoms): 54 s on 8 vCPUs (Intel Xeon).", "HSE06 relaxation, with a search for lower states, in our DFT code, 6 runs (96 atoms): 694 to 4,368 s each on 8 vCPUs (AMD EPYC, Intel Xeon).", "DD-RSH-CAM single point, with a search for lower states, in our DFT code (96 atoms): 37 s on one H200.", "DD-RSH-CAM relaxation, with a search for lower states, in our DFT code (96 atoms): 30 s on one H200.", "DD-RSH-CAM band edges of the host in our DFT code (12 atoms): 31 s on 16 vCPUs (AMD EPYC).", "DD-RSH-CAM relaxation of the host's own cell in our DFT code (12 atoms): 119 s on 8 vCPUs (AMD EPYC).", "DD-RSH-CAM band edges of the host in our DFT code (12 atoms): 67 s on 8 vCPUs (AMD EPYC).", "DD-RSH-CAM relaxation, with a search for lower states, in our DFT code, 6 runs (96 atoms): 1,761 to 4,931 s each on 8 vCPUs (AMD EPYC, Intel Xeon).", "HSE06 single point, with a search for lower states, in our DFT code (96 atoms): 1,678 s on 8 vCPUs (Intel Xeon).", "DD-RSH-CAM single point, with a search for lower states, in our DFT code (96 atoms): 3,557 s on 8 vCPUs (Intel Xeon).", "HSE06 single point of a reference in our DFT code, 2 runs (2 atoms): 24 to 61 s each on 8 vCPUs (AMD EPYC).", "r²SCAN single point, with a search for lower states, in our DFT code, 4 runs (96 atoms): 91 to 360 s each on 8 vCPUs (AMD EPYC, Intel Xeon).", "r²SCAN single point of a reference in our DFT code, 2 runs (2 atoms): 4 to 7 s each on 8 vCPUs (AMD EPYC).", "G₀W₀ of the host in our DFT code (12 atoms): 27 s on 16 vCPUs (AMD EPYC).", "G₀W₀ of a doped supercell in our DFT code, 3 runs (96 atoms): 90 to 239 s each on 16 vCPUs (AMD EPYC, Intel Xeon)."]}